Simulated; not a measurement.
{"formula": "MgZn3Se4", "space_group": "P-43m", "property": "a dopant's or impurity's charge states, levels and formation energy", "of": {"defect": "W on Zn's site"}, "series": ["Guests on Zn's site in MgZn3Se4 (P-43m)", "W on Zn's site in different crystals"], "results": {"r²SCAN": {"method": {"name": "r²SCAN supercell at one k-point, searched from several starting structures in PBEsol, corrected for its size, and set against HSE06's band edges, with the energies of the states that are stable or nearly so from a larger supercell of 96 atoms", "program": "VASP 6.6.1 for the supercells and the alignment of the band edges, and our DFT code for the host's permittivities, gap in HSE06 and competing phases, with our own scripts for the search, the relaxations and the size correction", "known_error": "As it's run here, against 33 measured levels of 4d and 5d metals on a site (21 in Si or Ge), this method was 0.18 eV off on average, or 14% of the gap (35% at worst), and mostly too high, where guessing mid-gap is 26% off. Any that it didn't find in the gap (5) count as at its edge. That passed our mark. The tests of the method as it's run here weren't blind: the calculation, and our rules for which values count, were refined after results on those cases had been seen, though nothing was fitted to them. Formation energies were checked only for 8 interstitial 3d metals in Si, and were 0.43 eV (16%) from measured ones on average, and mostly too low.", "formation_energies": "They are VASP's, all lowered by 0.09 eV, which is our DFT code's difference from it on single points at a charge of +2, each with its own elements. That is because VASP's PAW files here are lighter."}, "values": {"host_band_gap_in_HSE06_eV": 2.64, "stable_charges": [2, 1, 0], "transition_levels": [{"charges": "+2/+1", "above_valence_band_eV": 1.38, "below_conduction_band_eV": 1.26}, {"charges": "+1/0", "above_valence_band_eV": 2.05, "below_conduction_band_eV": 0.59}], "formation_energy_with_fermi_level_at_valence_band_top_eV": {"+4": 0.99, "+3": 0.69, "+2": 0.64, "+1": 2.01, "0": 4.06, "-1": 6.74, "-2": 9.76}, "formation_energy_with_fermi_level_in_mid_gap_eV": 3.27, "growth_for_these_energies": {"favours_the_defect": "most", "chemical_potentials_from_elements_at_0_K_eV": {"W": 0.0, "Zn": -0.79}, "in_equilibrium_with": ["the phases into which the crystal would decompose, in its place", "elemental W", "solid WSe₂ from the Materials Project", "solid ZnSe from the Materials Project"]}, "unpaired_electrons": {"+2": 2, "+1": null, "0": 4}, "further_charges_may_be_stable": true}, "bader_charges": {"method": "Bader's partition of r²SCAN's density in our DFT code, on VASP's structures and spins, in units of e. They are usually much smaller than formal charges.", "by_the_cell's_charge": {"+2": {"guest": 1.38, "atom_that_it_replaces": 0.84, "nearest_neighbours": [{"element": "Se", "count": 4, "mean_charge": -0.92, "in_the_perfect_crystal": -1.04}]}, "+1": {"guest": 1.19, "atom_that_it_replaces": 0.84, "nearest_neighbours": [{"element": "Se", "count": 4, "mean_charge": -1.0, "in_the_perfect_crystal": -1.04}]}, "0": {"guest": 0.94, "atom_that_it_replaces": 0.84, "nearest_neighbours": [{"element": "Se", "count": 4, "mean_charge": -1.06, "in_the_perfect_crystal": -1.04}]}}}, "second_code": {"method": "Our DFT code repeated the stable states in r²SCAN as single points on VASP's structures and spins, with its own PAW files and its own energies of the elements. It then searched each for a lower electronic state, with the spin free and the atoms held. The structures, the band edges, any change in a larger supercell and any hydrogen-like estimate are taken from the first calculation, so those aren't checked.", "levels_above_valence_band": {"(+2/+1)": {"VASP_eV": 1.38, "dft_eV": 1.38, "difference_as_percent_of_the_gap": 0.0}, "(+1/0)": {"VASP_eV": 2.05, "dft_eV": 2.06, "difference_as_percent_of_the_gap": 0.4}}, "formation_energy_from_the_elements_in_mid_gap": {"VASP_eV": 4.15, "dft_eV": 4.06, "difference_as_percent": -2.1}, "search_by_charge": {"+2": "It found no state more than 0.05 eV lower.", "+1": "It found no state more than 0.05 eV lower.", "0": "It found no state more than 0.05 eV lower."}}}, "HSE06": {"method": {"name": "HSE06 supercell at one k-point, with the atoms relaxed from where r²SCAN left them after a search in PBEsol, and corrected for its size, with r²SCAN's changes of energy in a larger supercell of 96 atoms", "program": "Our DFT code, after the semilocal runs in VASP 6.6.1, with our own scripts for the search, the relaxations and the size correction", "known_error": "As it's run here, against 33 measured levels of 4d and 5d metals on a site (21 in Si or Ge), this method was 0.12 eV off on average, or 10% of the gap (32% at worst), and mostly too high, where guessing mid-gap is 26% off. Any that it didn't find in the gap (6) count as at its edge. That passed our mark. The tests of the method as it's run here weren't blind: the calculation, and our rules for which values count, were refined after results on those cases had been seen, though nothing was fitted to them."}, "values": {"host_band_gap_eV": 2.64, "stable_charges": [2, 1, 0], "transition_levels": [{"charges": "+2/+1", "above_valence_band_eV": 1.25, "below_conduction_band_eV": 1.39}, {"charges": "+1/0", "above_valence_band_eV": 1.97, "below_conduction_band_eV": 0.66}], "capture_of_a_carrier": {"charge_before": 2, "captures": "electron", "zero_phonon_line_eV": 1.39, "relaxation_energy_eV": 0.4, "mean_phonon_energy_meV": 24, "huang_rhys_factor": 16.4, "classical_barrier_to_nonradiative_capture_eV": 0.62, "emission_peak_if_radiative_eV": 0.99, "emission_width_at_300_K_eV": 0.35}}}, "DD-RSH-CAM": {"method": {"name": "DD-RSH-CAM supercell at one k-point, with the atoms relaxed from where r²SCAN left them after a search in PBEsol, and corrected for its size, with r²SCAN's changes of energy in a larger supercell of 96 atoms", "program": "Our DFT code, after the semilocal runs in VASP 6.6.1, with our own scripts for the search, the relaxations and the size correction", "known_error": "As it's run here, against 31 measured levels of 4d and 5d metals on a site (21 in Si or Ge), this method was 0.17 eV off on average, or 13% of the gap (32% at worst), and mostly too high, where guessing mid-gap is 25% off. Any that it didn't find in the gap (6) count as at its edge. That passed our mark. It gave no value for 2 more. The tests of the method as it's run here weren't blind: the calculation, and our rules for which values count, were refined after results on those cases had been seen, though nothing was fitted to them."}, "values": {"host_band_gap_eV": 3.37, "stable_charges": [2, 1, 0, -1], "transition_levels": [{"charges": "+2/+1", "above_valence_band_eV": 1.5, "below_conduction_band_eV": 1.87}, {"charges": "+1/0", "above_valence_band_eV": 2.28, "below_conduction_band_eV": 1.09}, {"charges": "0/-1", "above_valence_band_eV": 3.11, "below_conduction_band_eV": 0.27}], "capture_of_a_carrier": {"charge_before": 2, "captures": "electron", "zero_phonon_line_eV": 1.87, "relaxation_energy_eV": 0.43, "mean_phonon_energy_meV": 25, "huang_rhys_factor": 17.2, "classical_barrier_to_nonradiative_capture_eV": 1.21, "emission_peak_if_radiative_eV": 1.44, "emission_width_at_300_K_eV": 0.36}}}}, "formation_energy_from_the_elements_in_mid_gap": {"about": "The guest comes from its element at 0 K, and any atom that it replaces returns to its own, so no compound limits their chemical potentials. The Fermi level is in the middle of HSE06's gap, and each method has its own lowest charge there. The elements have r²SCAN's structures and magnetic orders in each method, but for weak moments and moves worth under 0.05 eV, and any change that r²SCAN found in a larger supercell is added in each. Unless it's noted otherwise, the r²SCAN and rev-vdW-DF2 values are VASP's, shifted by our DFT code's difference from it on single points in r²SCAN. The HSE06 value comes from the same code and supercells as its levels, with no dispersion forces. The rev-vdW-DF2 value comes from single points in VASP on r²SCAN's structures and spins, at each charge within 0.5 eV of the lowest in r²SCAN. HSE06's and rev-vdW-DF2's formation energies haven't been checked against measurements. The charge in mid-gap is +2 in r²SCAN, +1 in HSE06, +2 in rev-vdW-DF2. HSE06's value rests on elemental W, and a hybrid is poorly suited to a metal with partly filled d bands.", "r²SCAN": {"program": "VASP, shifted towards our DFT code", "charge": 2, "energy_eV": 4.06}, "HSE06": {"program": "our DFT code", "charge": 1, "energy_eV": 4.16, "by_charge_with_fermi_level_at_valence_band_top_eV": {"+2": 1.59, "+1": 2.84, "0": 4.81}}, "rev-vdW-DF2": {"program": "VASP, shifted towards our DFT code", "charge": 2, "energy_eV": 4.2}, "agreement": {"on_the_sign": "they agree", "spread_eV": 0.14, "spread_as_percent_of_the_mean_size": 3}}, "explaining_quantities": {"about": "These are for the first supercell, and the charges that came out stable, except those whose energy is only an estimate. Each functional relaxes from the last one's structure, and stops once it's predicted to gain under 8 meV more (16 in r²SCAN, after its first step), so distances may be a few hundredths of an Å off its own minimum, or still the last one's. One k-point can split bonds that should be equal, by as much as 6% for a soft centre in a narrow gap, and so a splitting of that size doesn't show a real distortion. A guest's move off its site may be false too. Orbitals are Kohn–Sham ones at the supercell's one k-point, which misses the band edges, and count from that functional's own valence-band top with no correction for the cell's charge, so they aren't transition levels. The nearest atoms needn't all be bonded.", "host_band_edges_on_r²SCAN's_structure_with_the_mean_potentials_aligned": {"r²SCAN": {"valence_band_top_eV": 0.0, "conduction_band_bottom_eV": 2.12}, "HSE06": {"valence_band_top_eV": -0.35, "conduction_band_bottom_eV": 2.29}}, "host_static_permittivity_in_r²SCAN_principal_values": [8.8, 8.8, 8.8], "r²SCAN": {"moments_and_shares": "within VASP's atomic spheres", "nearest_atoms_of_the_replaced_atom_Å": {"Se": [2.46, 2.46, 2.47, 2.47]}, "by_charge": {"+2": {"nearest_atoms_Å": {"Se": [2.44, 2.44, 2.45, 2.45]}, "guest_off_its_site_Å": 0.02, "largest_move_of_a_host_atom_Å": 0.14, "the_cell's_moment_μB": 2, "moment_on_the_guest_μB": 1.61, "highest_filled_orbital": {"eV": 0.18, "percent_on_the_guest": 62}, "lowest_empty_orbital": {"eV": 1.6, "percent_on_the_guest": 67}}, "+1": {"is_settled": false, "nearest_atoms_Å": {"Se": [2.51, 2.51, 2.52, 2.52]}, "guest_off_its_site_Å": 0.02, "largest_move_of_a_host_atom_Å": 0.14, "the_cell's_moment_μB": 3, "moment_on_the_guest_μB": 2.37, "highest_filled_orbital": {"eV": 1.3, "percent_on_the_guest": 68}, "lowest_empty_orbital": {"eV": 1.88, "percent_on_the_guest": 69}}, "0": {"nearest_atoms_Å": {"Se": [2.54, 2.55, 2.56, 2.56]}, "guest_off_its_site_Å": 0.02, "largest_move_of_a_host_atom_Å": 0.16, "the_cell's_moment_μB": 4, "moment_on_the_guest_μB": 2.96, "highest_filled_orbital": {"eV": 1.77, "percent_on_the_guest": 71}, "lowest_empty_orbital": {"eV": 2.31, "percent_on_the_guest": 70}}}}, "HSE06": {"moments_and_shares": "Hirshfeld's and Voronoi's, in our DFT code", "nearest_atoms_of_the_replaced_atom_Å": {"Se": [2.46, 2.46, 2.47, 2.47]}, "by_charge": {"+2": {"nearest_atoms_Å": {"Se": [2.43, 2.43, 2.44, 2.44]}, "guest_off_its_site_Å": 0.01, "largest_move_of_a_host_atom_Å": 0.14, "the_cell's_moment_μB": 2, "moment_on_the_guest_μB": 1.53, "highest_filled_orbital": {"eV": 0.09, "percent_on_the_guest": 42}, "lowest_empty_orbital": {"eV": 2.2, "percent_on_the_guest": 50}}, "+1": {"nearest_atoms_Å": {"Se": [2.5, 2.5, 2.5, 2.5]}, "guest_off_its_site_Å": 0.02, "largest_move_of_a_host_atom_Å": 0.13, "the_cell's_moment_μB": 3, "moment_on_the_guest_μB": 2.33, "highest_filled_orbital": {"eV": 1.21, "percent_on_the_guest": 51}, "lowest_empty_orbital": {"eV": 2.5, "percent_on_the_guest": 49}}, "0": {"nearest_atoms_Å": {"Se": [2.55, 2.55, 2.55, 2.56]}, "guest_off_its_site_Å": 0.02, "largest_move_of_a_host_atom_Å": 0.16, "the_cell's_moment_μB": 4, "moment_on_the_guest_μB": 3.02, "highest_filled_orbital": {"eV": 1.74, "percent_on_the_guest": 53}, "lowest_empty_orbital": {"eV": 3.01, "percent_on_the_guest": 50}}}}, "DD-RSH-CAM": {"moments_and_shares": "Hirshfeld's and Voronoi's, in our DFT code", "nearest_atoms_of_the_replaced_atom_Å": {"Se": [2.47, 2.47, 2.47, 2.47]}, "by_charge": {"+2": {"nearest_atoms_Å": {"Se": [2.43, 2.43, 2.43, 2.43]}, "guest_off_its_site_Å": 0.01, "largest_move_of_a_host_atom_Å": 0.14, "the_cell's_moment_μB": 2, "moment_on_the_guest_μB": 1.58, "highest_filled_orbital": {"eV": -0.08, "percent_on_the_guest": 35}, "lowest_empty_orbital": {"eV": 2.76, "percent_on_the_guest": 49}}, "+1": {"nearest_atoms_Å": {"Se": [2.49, 2.5, 2.5, 2.5]}, "guest_off_its_site_Å": 0.03, "largest_move_of_a_host_atom_Å": 0.13, "the_cell's_moment_μB": 3, "moment_on_the_guest_μB": 2.38, "highest_filled_orbital": {"eV": 1.16, "percent_on_the_guest": 48}, "lowest_empty_orbital": {"eV": 3.1, "percent_on_the_guest": 49}}, "0": {"nearest_atoms_Å": {"Se": [2.55, 2.55, 2.55, 2.55]}, "guest_off_its_site_Å": 0.02, "largest_move_of_a_host_atom_Å": 0.16, "the_cell's_moment_μB": 4, "moment_on_the_guest_μB": 3.08, "highest_filled_orbital": {"eV": 1.75, "percent_on_the_guest": 52}, "lowest_empty_orbital": {"eV": 3.64, "percent_on_the_guest": 49}}, "-1": {"nearest_atoms_Å": {"Se": [2.53, 2.54, 2.68, 2.69]}, "guest_off_its_site_Å": 0.44, "largest_move_of_a_host_atom_Å": 0.33, "the_cell's_moment_μB": 5, "moment_on_the_guest_μB": 3.66, "highest_filled_orbital": {"eV": 2.33, "percent_on_the_guest": 50}, "lowest_empty_orbital": {"eV": 4.8, "percent_on_the_guest": 13}}}}}, "structure": {"host": {"relaxed_in": "r²SCAN", "relaxed_by": "our DFT code", "cell": {"a": 5.738}, "sites": [["Mg", "1a", 0, 0, 0], ["Zn", "3c", 0, 0.5, 0.5], ["Se", "4e", 0.2562, 0.2562, 0.2562]], "starting_structure": "an ordered model of a disordered alloy, made by putting other elements into a structure from the Materials Project or the Crystallography Open Database and relaxing it with the learned potential PET-OMat"}, "defect_in_r²SCAN": {"supercell_vectors_Å": [[-5.738, -5.738, 5.738], [-5.738, 5.738, 5.738], [-5.738, 0.0, -11.475]], "the_16_nearest_atoms_from_the_guest_by_charge_Å": {"+2": [["Se", 1.48, 1.37, 1.38], ["Se", -1.47, 1.38, -1.38], ["Se", 1.47, -1.39, -1.38], ["Se", -1.47, -1.4, 1.38], ["Mg", 0.06, -2.9, 2.89], ["Mg", -0.06, -2.9, -2.9], ["Mg", -0.02, 2.89, 2.91], ["Mg", 0.03, 2.89, -2.91], ["Zn", -2.94, 0.07, 2.93], ["Zn", 2.94, 0.08, -2.94], ["Zn", -2.95, 2.93, 0.07], ["Zn", 2.94, -0.1, 2.95], ["Zn", -2.93, -2.96, -0.1], ["Zn", 2.96, 2.93, -0.08], ["Zn", 2.94, -2.95, 0.1], ["Zn", -2.94, -0.1, -2.95]], "+1, not settled": [["Se", 1.58, 1.4, 1.37], ["Se", -1.58, 1.4, -1.36], ["Se", 1.61, -1.35, -1.39], ["Se", -1.6, -1.35, 1.41], ["Mg", -0.03, -2.8, -2.82], ["Mg", 0.03, -2.8, 2.83], ["Mg", -0.02, 2.87, -2.84], ["Mg", 0.02, 2.87, 2.85], ["Zn", -2.96, -2.9, -0.05], ["Zn", 2.97, -2.9, 0.06], ["Zn", -2.96, -0.03, -2.91], ["Zn", 2.96, -0.03, 2.92], ["Zn", 2.96, 2.93, -0.05], ["Zn", 2.98, 0.09, -2.92], ["Zn", -2.98, 0.09, 2.93], ["Zn", -2.96, 2.95, 0.06]], "0": [["Se", -1.59, -1.34, 1.46], ["Se", -1.6, 1.34, -1.47], ["Se", 1.57, -1.37, -1.49], ["Se", 1.58, 1.37, 1.49], ["Mg", -0.01, -2.82, 2.83], ["Mg", -0.03, -2.82, -2.85], ["Mg", -0.01, 2.83, 2.85], ["Mg", -0.03, 2.83, -2.85], ["Zn", 2.89, 2.85, 0.0], ["Zn", 2.88, -2.86, -0.01], ["Zn", -2.91, -2.84, -0.01], ["Zn", -2.92, 2.85, -0.01], ["Zn", 2.94, -0.04, 2.94], ["Zn", 2.94, 0.03, -2.95], ["Zn", -2.97, -0.03, -2.95], ["Zn", -2.98, 0.02, 2.93]]}}}, "notes": {"on all the methods": ["Charges from +4 to −4 were calculated, in a supercell of 48 atoms whose images lie 9.9 Å apart. There, at one mean-value k-point, away from Γ, VASP relaxed 97 defect structures with PBEsol, and then, with r²SCAN, the best at each charge that the defect held. A relaxation stops, often at its first step in the second functional, once it is predicted to gain under 4 meV more in the first or 8 meV in the second (16 after its first step), and that gain is counted. One that runs out of steps may have up to 50 meV left. The size correction (after Kumagai and Oba) uses a static permittivity of 8.8. Of the structures in PBEsol, 44 began from random distortions, at charges of +4, +3, +2, +1, 0, −1 and −2. Where PBEsol left other forms near the best there, the lowest few were relaxed in r²SCAN too. Last, six in PBEsol began from the best structure of a nearby charge. That stage, with its finds carried to nearby charges, lowered the first supercell's own state by 0.07 eV at −1 and 0.24 eV at −2. Afterwards the best structure was relaxed again in r²SCAN with another net moment: 4 μB at 0. Such starting structures were picked by the spins that a hybrid or a second code had found in a first pass, by close d orbitals, or by the next charge's new spin. That gave a lower state, in the first supercell by 0.36 eV at 0 (from 0 to 4 μB).", "Only the nearest neighbours are listed, so longer bonds may be left out.", "Every value leaves out spin–orbit coupling, which in r²SCAN narrows the host's gap by 0.12 eV (6%). It is strong in the 5d shell of W, so any level or spin that involves that shell is less sure.", "The host was relaxed with its symmetry kept. On a coarser k-mesh that both codes took, VASP's gap with the supercell's PAW files differs from our DFT code's in HSE06 by −0.017 eV (−0.7%), and in DD-RSH-CAM by −0.040 eV (−1.2%).", "DD-RSH-CAM's share of exact exchange comes from the electronic permittivity in r²SCAN, and wasn't made self-consistent. Fitted to the screening in the random-phase approximation on r²SCAN's bands, its inverse range is 1.21 Å⁻¹.", "The search can still miss a lower structure. In 91 settled defects of a random sample, twelve further random starting structures at each charge that they held lowered the least energy at some Fermi level by over 0.1 eV in 11, in r²SCAN's first supercell. The median of those falls was 0.4 eV (17% of the gap), and the largest 1.9 eV. Counting unstable charges too, 27 of 424 states fell by over 0.1 eV. This record's values include no such further random structures.", "At a charge of −1 and −2, the stage with random starts replaced the search's earlier state, for a gain of under 0.5 eV. That earlier state didn't go on to any larger supercell or hybrid, where it could be the lower. ", "To scale any error here, 0.1 eV is 3.8% of this crystal's gap in HSE06. The tests and other runs of ours that the methods' notes cite mostly used earlier builds of the programs."], "on r²SCAN": ["At a charge of −4, HSE06's search found another spin lower, by up to 0.54 eV. That may not have been run or counted in r²SCAN, so its energy there may be too high, and a level wrong or missing.", "Aligned by the mean electrostatic potential, HSE06's valence-band top lies 0.35 eV below r²SCAN's, and its conduction-band bottom 0.17 eV above r²SCAN's, whose gap is 2.12 eV with the supercell's settings. Unless it is said below, a deep level stays put while those edges move, so its depth changes by that edge's shift.", "With r²SCAN, VASP also relaxed the states that are stable or nearly so in a larger supercell, of 96 atoms whose images lie 14.1 Å apart, and corrected them likewise. That changed their energies by −0.13 eV at +3, −0.07 eV at +2, −0.03 eV at +1, +0.01 eV at 0, −0.06 eV at −1 and +0.12 eV at −2. The results include those changes, while the structures and the relaxation that follows a capture are the first cell's. Any other charge takes the change of the nearest one that was repeated. Counting from the valence-band top, the first cell alone gave (+2/+1) at 1.34 eV; (+1/0) at 2.01 eV.", "No negative state was found to be stable in the gap (though the crossing (0/−1) lies only 0.04 eV inside the conduction band).", "At a charge of +2, with two unpaired electrons and 92% of the atoms' spin on one W, it has 4 Se at 2.45 Å, where Zn had 4 Se at 2.46 Å. At a charge of +1, with three unpaired electrons and 93% of the atoms' spin on one W, it has 4 Se at 2.52 Å, where Zn had 4 Se at 2.46 Å. At a charge of 0, with four unpaired electrons and 92% of the atoms' spin on one W, it has 4 Se at 2.55 Å, where Zn had 4 Se at 2.46 Å.", "These energies put the crystal 14 meV per atom above its competing phases of other formulas, which is within the functional's error, so it is taken as level with them, which narrows the chemical potentials' range or fixes them.", "The atoms then move, by 3.1 amu^½ Å in mass-weighted distance, and give 0.46 eV to phonons, so the emission peaks at 0.92 eV. Of that relaxation, 0.13 eV is the correction for the cell's size, mostly for the ions' polarisation beyond it. The motion and its forces are only those within the cell. By the forces that set off that motion, the phonons' mean energy is 24 meV, and so the Huang–Rhys factor is 19. That makes the band 0.25 eV wide at half its height in the cold, and 0.38 eV at 300 K. The two states' parabolas cross 0.46 eV up, which is the classical barrier to capture without light. Any error in HSE06's gap passes into these energies. Stiff modes rule the phonons' mean energy, so the Huang–Rhys factor is a lower bound. This isn't the light of a transition within W's own d or f shells, which wasn't calculated. In our tests of an earlier version of this method in GaN, emission peaks were 0.15 to 0.9 eV too low, or 4 to 26% of its gap.", "Where W has a partly filled d or f shell, its levels are less sure, since r²SCAN misplaces such a shell. The spin isn't settled, since in the first supercell, with one unpaired electron the charge of +1 lies only about 0.09 eV higher than with three.", "With the Fermi level at the valence-band top, the formation energy is 13.03 eV at a charge of −3 and 17.94 eV at −4. By these runs those charges are never stable, and in a larger cell the defect may not keep them.", "The size correction reaches 3.2 eV in the first supercell, so the energy at a charge of +4 and +3 is less sure. HSE06 often makes so wide a gap too narrow, by a few tenths of an eV or, in the widest, by over 2 eV, so levels may lie further from one edge or both than is given, and one just inside the true gap may be missed. The edges' error also passes into the formation energies of charged states, and of those with a shallow or localised carrier.", "The chemical potentials rest on energies at 0 K in r²SCAN, by our DFT code, of the elements, the host and any competing phases, each relaxed within its symmetry and searched for lower magnetic states in small cells. Those phases were picked from lists of known and predicted crystals by earlier calculations and learned potentials' estimates, so one may have been missed. Unmeasured cells that seem to be only the host with a little of the guest weren't counted."], "on HSE06": ["Our DFT code then relaxed the perfect cell and twelve of the defect's structures in HSE06, on the same lattice. The perfect cell's atoms hardly moved. The valence-band top and the gap of 2.64 eV are HSE06's by our DFT code for the crystal's own cell, whose atoms were relaxed likewise, but on a k-mesh and with its symmetry kept. That hardly changed the gap.", "At each structure's end our DFT code searched for a lower electronic state, with the net spin free. The atoms were held in that search, so it can miss a state that is lower only once they have moved. At a charge of −4 the state that counts is that search's, with two unpaired electrons, and lies 0.54 eV below the state with four unpaired electrons from which the search began, which is part of its gain on relaxing.", "With r²SCAN, VASP also relaxed the states that are stable or nearly so in a larger supercell, of 96 atoms whose images lie 14.1 Å apart, and corrected them likewise. That changed their energies by −0.13 eV at +3, −0.07 eV at +2, −0.03 eV at +1, +0.01 eV at 0, −0.06 eV at −1 and +0.12 eV at −2. HSE06 wasn't run in that cell, and its energies at those charges are given the same changes. Any other charge takes the change of the nearest one that was repeated.", "As the Fermi level rises through the gap, the defect's charge goes from +2 to +1, then 0. (+2/+1) lies 1.25 eV above the valence-band top and 1.39 eV below the conduction-band bottom. (+1/0) lies 1.97 eV above the valence-band top and 0.66 eV below the conduction-band bottom. No negative state was found to be stable in the gap (though the crossing (0/−1) lies only 0.08 eV inside the conduction band).", "At a charge of +2, with two unpaired electrons and 77% of the atoms' spin on one W, it has 4 Se at 2.44 Å, where Zn had 4 Se at 2.46 Å. At a charge of +1, with three unpaired electrons and 78% of the atoms' spin on one W, it has 4 Se at 2.50 Å, where Zn had 4 Se at 2.46 Å. At a charge of 0, with four unpaired electrons and 76% of the atoms' spin on one W, it has 4 Se at 2.55 Å, where Zn had 4 Se at 2.46 Å.", "The defect's own relaxation in HSE06 gained 0.01 eV at +4, 0.01 eV at +3, 0.01 eV at +2, 0.01 eV at +1, 0.01 eV at 0, 0.01 eV at −1, 0.02 eV at −2, 0.02 eV at −3 and 0.56 eV at −4.", "At a charge of +2 the defect can capture an electron from the conduction-band bottom, which frees 1.39 eV. The atoms then move, by 3.2 amu^½ Å in mass-weighted distance, and give 0.40 eV to phonons, so the emission peaks at 0.99 eV. Of that relaxation, 0.09 eV is the correction for the cell's size, mostly for the ions' polarisation beyond it. The motion and its forces are only those within the cell. By the forces that set off that motion, the phonons' mean energy is 24 meV, and so the Huang–Rhys factor is 16. That makes the band 0.23 eV wide at half its height in the cold, and 0.35 eV at 300 K. The two states' parabolas cross 0.62 eV up, which is the classical barrier to capture without light. Any error in HSE06's gap passes into these energies. Stiff modes rule the phonons' mean energy, so the Huang–Rhys factor is a lower bound. This isn't the light of a transition within W's own d or f shells, which wasn't calculated. This hybrid's light, as it's calculated here, wasn't checked against measurement.", "Where W has a partly filled d or f shell, its levels are less sure, since its starting structures and spins come from semilocal functionals, and a hybrid too can misplace such a shell.", "HSE06 often makes so wide a gap too narrow, by a few tenths of an eV or, in the widest, by over 2 eV, so levels may lie further from one edge or both than is given, and one just inside the true gap may be missed."], "on DD-RSH-CAM": ["Our DFT code then relaxed the perfect cell and twelve of the defect's structures in DD-RSH-CAM, on the same lattice. The perfect cell's atoms moved by up to 0.02 Å, which gained 0.03 eV, and the defect's structures were given the same moves beforehand. The valence-band top and the gap of 3.37 eV are DD-RSH-CAM's by our DFT code for the crystal's own cell, whose atoms were relaxed likewise, but on a k-mesh and with its symmetry kept. That widened the gap by 0.01 eV. DD-RSH-CAM's share of exact exchange falls from 100% at short range to 17% at long range, which is the inverse of the crystal's electronic permittivity, and is half way between at 0.4 Å.", "At each structure's end our DFT code searched for a lower electronic state, with the net spin free. The atoms were held in that search, so it can miss a state that is lower only once they have moved. At a charge of −4 the state that counts is that search's, with two unpaired electrons, and lies 0.48 eV below the state with four unpaired electrons from which the search began, which is part of its gain on relaxing.", "With r²SCAN, VASP also relaxed the states that are stable or nearly so in a larger supercell, of 96 atoms whose images lie 14.1 Å apart, and corrected them likewise. That changed their energies by −0.13 eV at +3, −0.07 eV at +2, −0.03 eV at +1, +0.01 eV at 0, −0.06 eV at −1 and +0.12 eV at −2. DD-RSH-CAM wasn't run in that cell, and its energies at those charges are given the same changes. Any other charge takes the change of the nearest one that was repeated.", "As the Fermi level rises through the gap, the defect's charge goes from +2 to +1, then 0, then −1. (+2/+1) lies 1.50 eV above the valence-band top and 1.87 eV below the conduction-band bottom. (+1/0) lies 2.28 eV above the valence-band top and 1.09 eV below the conduction-band bottom. (0/−1) lies 3.11 eV above the valence-band top and 0.27 eV below the conduction-band bottom.", "That puts (+2/+1) 1.26 eV and (+1/0) 0.59 eV below HSE06's conduction-band bottom.", "At a charge of +2, with two unpaired electrons and 79% of the atoms' spin on one W, it has 4 Se at 2.43 Å, where Zn had 4 Se at 2.47 Å. At a charge of +1, with three unpaired electrons and 79% of the atoms' spin on one W, it has 4 Se at 2.50 Å, where Zn had 4 Se at 2.47 Å. At a charge of 0, with four unpaired electrons and 77% of the atoms' spin on one W, it has 4 Se at 2.55 Å, where Zn had 4 Se at 2.47 Å. At a charge of −1, with five unpaired electrons and 73% of the atoms' spin on one W, it has 4 Se at 2.53 to 2.69 Å, where Zn had 4 Se at 2.47 Å, and lies 0.4 Å off the site.", "The defect's own relaxation in DD-RSH-CAM gained 0.01 eV at +4, 0.02 eV at +3, 0.02 eV at +2, 0.02 eV at +1, 0.01 eV at 0, 0.01 eV at −1, 0.04 eV at −2, 0.06 eV at −3 and 0.55 eV at −4.", "At a charge of +2 the defect can capture an electron from the conduction-band bottom, which frees 1.87 eV. The atoms then move, by 3.4 amu^½ Å in mass-weighted distance, and give 0.43 eV to phonons, so the emission peaks at 1.44 eV. Of that relaxation, 0.10 eV is the correction for the cell's size, mostly for the ions' polarisation beyond it. The motion and its forces are only those within the cell. By the forces that set off that motion, the phonons' mean energy is 25 meV, and so the Huang–Rhys factor is 17. That makes the band 0.24 eV wide at half its height in the cold, and 0.36 eV at 300 K. The two states' parabolas cross 1.2 eV up, which is the classical barrier to capture without light. Any error in DD-RSH-CAM's gap passes into these energies. Stiff modes rule the phonons' mean energy, so the Huang–Rhys factor is a lower bound. This isn't the light of a transition within W's own d or f shells, which wasn't calculated. This hybrid's light, as it's calculated here, wasn't checked against measurement.", "Where W has a partly filled d or f shell, its levels are less sure, since its starting structures and spins come from semilocal functionals, and a hybrid too can misplace such a shell."]}, "run_times": ["HSE06 single point, with a search for lower states, in our DFT code, 2 runs (48 atoms): 203 to 515 s each on 8 vCPUs (AMD EPYC, Intel Xeon).", "HSE06 relaxation, with a search for lower states, in our DFT code, 13 runs (48 atoms): 72 to 1,485 s each on 8 vCPUs (AMD EPYC, Intel Xeon).", "HSE06 band edges of the host in our DFT code, 2 runs (8 atoms): 8 to 10 s each on 16 vCPUs (AMD EPYC).", "HSE06 relaxation of the host's own cell in our DFT code (8 atoms): 14 s on 8 vCPUs (AMD EPYC).", "DD-RSH-CAM single point, with a search for lower states, in our DFT code, 2 runs (48 atoms): 267 to 793 s each on 8 vCPUs (AMD EPYC).", "DD-RSH-CAM relaxation, with a search for lower states, in our DFT code, 14 runs (48 atoms): 170 to 2,386 s each on 8 vCPUs (AMD EPYC, Intel Xeon).", "DD-RSH-CAM band edges of the host in our DFT code, 2 runs (8 atoms): 12 to 16 s each on 16 vCPUs (AMD EPYC).", "DD-RSH-CAM relaxation of the host's own cell in our DFT code (8 atoms): 32 s on 8 vCPUs (Intel Xeon).", "HSE06 single point of a reference in our DFT code, 2 runs (1 to 2 atoms): 14 to 24 s each on 8 vCPUs (AMD EPYC).", "r²SCAN single point, with a search for lower states, in our DFT code, 4 runs (48 atoms): 40 to 113 s each on 8 vCPUs (AMD EPYC).", "r²SCAN single point of a reference in our DFT code, 2 runs (1 to 2 atoms): 4 to 8 s each on 8 vCPUs (AMD EPYC, Intel Xeon)."]}